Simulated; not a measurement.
{"title": "Selective deposition: a molecule's loss from a full layer of SiMe₂(NMe₂)₂ [bis(dimethylamino)dimethylsilane] on Cu₂O(100) with 5.6 bridging OH per nm² (a model of copper's native oxide), by H₂O [water]", "notation": "A star marks what is bound to the surface. Where an atom or a bond is called the face's, it may be the layer's.", "scope": "Only a few sorts of loss were searched, and “the by-product” is whatever leaves the layer. No other isomer of what leaves was searched.", "series": [{"series": "Selective deposition: a molecule's loss from a layer of SiMe₂(NMe₂)₂ [bis(dimethylamino)dimethylsilane] on each surface, by H₂O [water]", "what_changes": "the surface"}, {"series": "Selective deposition: a molecule's loss from a layer of each inhibitor on Cu₂O(100) with 5.6 bridging OH per nm² (a model of copper's native oxide), by H₂O [water]", "what_changes": "the inhibitor"}, {"series": "Selective deposition: a molecule's loss from a layer of SiMe₂(NMe₂)₂ [bis(dimethylamino)dimethylsilane] on Cu₂O(100) with 5.6 bridging OH per nm² (a model of copper's native oxide), by each co-reactant", "what_changes": "the co-reactant"}], "method": {"slab": "The slab was cut from the bulk crystal, with 4 planes of Cu, and an H on each outer O of both sides, so that every Cu is Cu(I) with two bonds. The whole slab was relaxed, and its lower half then held. Three anneals of 1.5 ps from 550 K in r²SCAN+rVV10 found no lower form. It carries a layer of SiC₄H₁₂N from SiMe₂(NMe₂)₂, held by Si–O bonds, in place of some of the face's H (SiMe₂(NMe₂)₂ + H* → SiC₄H₁₂N* + C₂H₇N), with 2 in the cell, or 1.4 per nm². Learned potentials proposed that packing, and it's full by our own criterion. For each sort of loss up to three molecules were tried, from the half that the potential finds better held (or the nearest pairs, for a disulfide), and the easiest is given. A weaker one may go sooner, and the last ones later. For this record DFT relaxed all but the 56 held atoms of the slab's 154 (Cu₆₄Si₂C₈H₃₈N₂O₄₀), in a periodic cell of 11.96 by 11.96 Å at 90° (1.43 nm²) that is 27.5 Å high.", "dft": "Plane-wave PAW DFT, with a cutoff of 540 eV (around which the plane waves fade out), the Γ point alone, Gaussian smearing of 0.01 eV and a dipole correction. Each gas is one molecule in a box, at the same cutoff. Structures were converged on r²SCAN+rVV10's own forces, to 0.03 eV/Å unless a doubt says otherwise, by our optimiser, in which a learned potential only chooses the next point. Each energy is then a single point with a search for lower electronic states, magnetic ones included. The values in HSE06-D3(BJ), optB88-vdW and rev-vdW-DF2 are such single points on r²SCAN+rVV10's structures, and not those methods' own minima or saddles. ωB97M-V was run only where r²SCAN+rVV10 gives the slab a gap of over 1.2 eV in all the states concerned.", "search_for_poses": "The bound state is the lowest unreacted one that the searches for reactions met, so only places near the reacting sites were tried.", "search_for_reactions": "The sorts of reaction were chosen by rule, from the molecule's groups and the face's sites. Each was searched with the potential PET-MAD (PET-MAD-S 1.6, learned from r²SCAN without spin), with D3(BJ) added, from many docked starts at a few sites of each kind, by climbing from half-made bonds and by driving them. DFT followed the likeliest paths of the likeliest sorts, going by their tops and by how firmly their products are held. A product is its own path's, and a lower one may lie at another site. A saddle has a negative curvature in DFT, and was followed down on both sides. No barrier was searched for between the gas, the bound state and a path's own start. A lower path, or another reaction altogether, may exist.", "warnings": "The optimiser's points go through the program's interface for dynamics, which can warn of a trajectory's energy whenever the search jumps to an unrelated structure. A real change of electronic state at a given structure shows against its single point, and is then listed as a doubt.", "states": "All of these are r²SCAN+rVV10's, unless a key names another method. An atom's number is its place in the cell, and a bonded neighbour is any atom within about 1.3 times the sum of the covalent radii, which at a saddle can be a mere contact. Energies count from the surface before the step, with any arriving gas far away. An imaginary wavenumber is from DFT's curvature along a direction that the optimiser's model gave, so its size is a lower limit. A slab's gap and edges are those of the whole thin slab at its k-points, surface states and underside included, so they aren't the material's own. Where a molecule has no bound empty level, its LUMO is a state of its box. The dipole is the whole cell's, and is positive where its positive end is on top. Lists of vibrations hold the other atoms still, and so can give a smaller imaginary one. Positions are those of the molecule and the atoms that hold it, with the vacuum along +z."}, "known_errors": ["This method's transition states missed our check against measurements: r²SCAN+rVV10 put 18 of 19, mostly of small molecules on silicon and metals, lower against the gas than experiments do, and was off by 0.38 eV on average (76% of their mean size, or 3.7 decades in a rate at 250 °C), and rev-vdW-DF2 by 0.30 eV (59%). A second check judged r²SCAN+rVV10's mean errors by pass marks that we fixed beforehand. Its measurements are mostly of small molecules, and its desorptions mostly of weakly bound ones, near 200 K. The 55 free-energy barriers to desorption from metals were 22% off, mostly too high, which passes, but is no better than guessing one value for all (rev-vdW-DF2 was 30% off, mostly too low, and misses). Without Au and Ag r²SCAN+rVV10's error is 32%, which would miss. The 31 on bare oxides and graphite were 18% off, which passes (rev-vdW-DF2 was 29% off, and misses). The 20 prefactors of desorption were 1.5 decades off, mostly too high, which only just passes, but is no better than guessing one value for all. The 16 free-energy barriers to a first reaction on metals were 26% off, mostly too low, which misses (rev-vdW-DF2 was 26% off, mostly too low, and misses). The 14 free-energy barriers to a layer's decomposition on metals were 51% off, mostly too high, which misses, and is no better than guessing one value for all (rev-vdW-DF2 was 50% off, and misses). The worst was four times too high, in a perfect layer that left its fragments no free site, and 3 more layers gave no value. The 10 chances that a precursor reacts at a collision were 4.2 decades off, too high in 8, which misses, and is no better than guessing one value for all (rev-vdW-DF2 was 4.0 decades off, too high in 8, and misses). About half of those references are our estimates from the dose that saturates a face, whereas the calculation is for its best site. The 12 chances that H₂ or CH₄ reacts at a collision with a metal were 1.6 decades off, too high in 12, which passes (rev-vdW-DF2 was 1.0 decades off, too high in 10, and passes). The 43 full layers' densities were 27% off, which misses. On metals the outcome was right for 42 of 43 molecules that react on heating, and 18 of 27 that leave whole, which misses. Another 5 of its slowest cases hadn't ended. No rate was checked for a precursor of Mo, Ru or Hf, on a native oxide, or for any precursor on a layer.", "Outside the rates, energies are electronic ones, extrapolated to no smearing, with no zero-point, thermal or entropy terms and no spin–orbit coupling. They hold for this slab and coverage, and the slab's size wasn't varied for this case.", "The layer is one small, perfect patch, and its neighbours' rearranging adds noise to every energy. A molecule beside a gap, a step or an earlier loss may go much sooner. One that has made further bonds to the face or to its neighbours, which this layer leaves out, may go much later.", "These are calculated steps on ideal slabs, and no forecast of whether or where a film grows, even where the methods agree. A rule that we built on such steps called 22 of 50 published cases of selective deposition rightly (44%), where always saying “no selectivity” gets 25."], "doubts": ["A real native oxide is disordered, can have Cu(II) at its top, and has the metal beneath it. This slab has none of those, and no Cu that lacks a bond."], "binding": {"value": {"quantity": "adsorption energy, which is negative where it binds. With its sign turned it's the barrier to desorption, if none lies in the way of adsorption", "eV": {"r²SCAN+rVV10": -0.69, "HSE06-D3(BJ)": -0.53, "optB88-vdW": -0.59, "rev-vdW-DF2": -0.55}, "agreement": "The slab's 4 methods with dispersion agree on the sign, and span 0.16 eV, or 23% of r²SCAN+rVV10's value."}, "held_by": "1 hydrogen bond between its O and the face's H and 2 hydrogen bonds between its H and the face's O", "shortest_distances_Å": {"its O to the face's H": 1.93, "its H to the face's O": 2.04}, "states": {"the surface alone": {"bonded_neighbours_Å": {"Cu96": "O75 1.83, O104 1.85, Cu88 2.79", "H117": "O103 0.97"}, "bader_charges_e": {"Cu96": 0.58, "H117": 0.57}, "gap_eV": {"r²SCAN+rVV10": 1.16, "HSE06-D3(BJ)": 2.4}, "band_edges_from_the_vacuum_eV": {"r²SCAN+rVV10": {"highest_filled": -3.72, "lowest_empty": -2.56}, "HSE06-D3(BJ)": {"highest_filled": -4.48, "lowest_empty": -2.08}}, "dipole_e_Å": 0.36}, "the free molecule": {"bonded_neighbours_Å": {"O155": "H156 0.96, H157 0.96", "H157": "O155 0.96"}, "bader_charges_e": {"O155": -1.13, "H157": 0.57}, "homo_lumo_gap_eV": {"r²SCAN+rVV10": 7.22, "HSE06-D3(BJ)": 7.97}}, "the bound molecule": {"bonded_neighbours_Å": {"Cu96": "O75 1.86, O104 1.90, Cu64 2.74, Cu72 2.76, Cu83 2.79, Cu88 2.79", "H117": "O103 0.98", "O155": "H157 0.97, H156 0.97", "H157": "O155 0.97"}, "bader_charges_e": {"Cu96": 0.57, "H117": 0.61, "O155": -1.22, "H157": 0.6, "sum over the atoms from the gas": -0.02}, "gap_eV": {"r²SCAN+rVV10": 1.15, "HSE06-D3(BJ)": 2.39}, "dipole_e_Å": 0.23}}, "vibrations": {"method": "r²SCAN+rVV10, harmonic, with imaginary wavenumbers written as negative", "moving_atoms": "H5O3", "zero_point_energy_less_the_reactants_eV": 0.11, "wavenumbers_per_cm": [3749, 3670, 3662, 3589, 3390, 1665, 997, 808, 796, 780, 705, 682, 583, 549, 469, 460, 435, 424, 401, 173, 170, 143, 129, 92]}, "positions_Å": "Cu64 1.49 14.91 11.84; Cu72 -1.49 14.95 11.89; O75 -0.01 11.86 12.94; Cu83 2.81 13.28 13.88; Cu88 0.03 16.33 13.82; Cu96 0.03 13.54 13.72; O103 -2.78 11.99 15.07; O104 0.19 14.91 15.03; H117 -1.90 11.99 15.49; O155 -0.22 12.35 16.36; H156 0.65 12.08 16.00; H157 -0.24 13.31 16.20"}, "reactions": [{"sort": "the group's replacement by the co-reactant", "equation": "C₄H₁₂NOSi* + H₂O → C₄H₁₃NOSi + OH*", "reacting_bonds": {"where_the_path's_search_began": "at a Cu atom bonded to two O, for the first molecule that was tried", "bonds_to_form": ["H156–O102", "O155–Cu86"], "bonds_to_break": ["O155–H156"], "bonds_free_to_break_or_stay": ["O102–Cu86", "O102–Cu94"]}, "outcome": "One saddle was found on the path.", "doubts": ["Some of these results are doubtful; see the notes after them."], "values": [{"quantity": "barrier, from the bound molecule to the highest saddle", "eV": {"r²SCAN+rVV10": 1.49, "HSE06-D3(BJ)": 1.88, "optB88-vdW": 1.44, "rev-vdW-DF2": 1.41}, "agreement": "The slab's 4 methods with dispersion span 0.47 eV, or 32% of r²SCAN+rVV10's value."}, {"quantity": "energy of the highest saddle, from the reactants apart", "eV": {"r²SCAN+rVV10": 0.8, "HSE06-D3(BJ)": 1.34, "optB88-vdW": 0.85, "rev-vdW-DF2": 0.86}, "agreement": "The slab's 4 methods with dispersion agree on the sign, and span 0.54 eV, or 68% of r²SCAN+rVV10's value."}, {"quantity": "reaction energy with all the products on the surface, from the reactants apart", "eV": {"r²SCAN+rVV10": 0.71, "HSE06-D3(BJ)": 1.25, "optB88-vdW": 0.76, "rev-vdW-DF2": 0.76}, "agreement": "The slab's 4 methods with dispersion agree on the sign, and span 0.54 eV, or 76% of r²SCAN+rVV10's value."}, {"quantity": "reaction energy with the by-product in the gas, from the reactants apart", "eV": {"r²SCAN+rVV10": 0.82, "HSE06-D3(BJ)": 1.03, "optB88-vdW": 0.92, "rev-vdW-DF2": 0.71}, "agreement": "The slab's 4 methods with dispersion agree on the sign, and span 0.32 eV, or 39% of r²SCAN+rVV10's value."}, {"quantity": "desorption energy of the by-product, which includes the surface's relaxation afterwards, with no barrier searched for", "eV": {"r²SCAN+rVV10": 0.11, "HSE06-D3(BJ)": -0.22, "optB88-vdW": 0.16, "rev-vdW-DF2": -0.04}, "agreement": "The slab's 4 methods with dispersion disagree on the sign, and span 0.38 eV, or 345% of r²SCAN+rVV10's value."}], "states": [{"state": "the path's start", "is": "a minimum", "energy_eV": -0.55, "lengths_Å": {"H156–O102": 2.86, "O155–Cu86": 2.82, "O155–H156": 0.96, "O102–Cu86": 1.87, "O102–Cu94": 1.87}}, {"state": "the saddle", "is": "a saddle", "energy_eV": 0.8, "lengths_Å": {"H156–O102": 0.97, "O155–Cu86": 1.89, "O155–H156": 3.24, "O102–Cu86": 3.33, "O102–Cu94": 2.07}, "angles_deg": {"O155–H156–O102": 73, "Cu86–O102–H156": 94, "Cu94–O102–H156": 108, "H156–O155–Cu86": 82, "O102–Cu86–O155": 66}, "imaginary_wavenumber_per_cm": 218, "bonded_neighbours_Å": {"Cu86": "O155 1.89, O75 2.01, Cu94 2.42, Cu70 2.54, Cu62 2.58, Cu95 2.70", "Cu94": "O73 1.95, O102 2.07, Cu86 2.42, Cu70 2.49, Cu62 2.60, Cu85 2.66, Cu61 2.83", "O102": "H156 0.97, Si137 1.67, Cu94 2.07", "O155": "H157 0.97, Cu86 1.89", "H156": "O102 0.97"}, "bader_charges_e": {"Cu86": 0.51, "Cu94": 0.46, "O102": -1.42, "O155": -1.19, "H156": 0.6}, "gap_eV": {"r²SCAN+rVV10": 0.72, "HSE06-D3(BJ)": 1.81}, "dipole_e_Å": 0.27}, {"state": "the path's end", "is": "a minimum", "energy_eV": 0.71, "lengths_Å": {"H156–O102": 0.98, "O155–Cu86": 1.88, "O155–H156": 4.16, "O102–Cu86": 3.56, "O102–Cu94": 2.1}, "bonded_neighbours_Å": {"Cu86": "O155 1.88, O75 2.01, Cu94 2.40, Cu70 2.53, Cu62 2.57, Cu95 2.73", "Cu94": "O73 1.96, O102 2.10, Cu86 2.40, Cu70 2.53, Cu62 2.61, Cu85 2.73", "O102": "H156 0.98, Si137 1.67, Cu94 2.10", "O155": "H157 0.97, Cu86 1.88", "H156": "O102 0.98"}, "bader_charges_e": {"Cu86": 0.51, "Cu94": 0.46, "O102": -1.47, "O155": -1.19, "H156": 0.64}, "gap_eV": {"r²SCAN+rVV10": 0.69, "HSE06-D3(BJ)": 1.77}, "dipole_e_Å": 0.28}, {"state": "the surface after the step", "is": "a minimum", "lengths_Å": {"O155–Cu86": 1.85}, "bonded_neighbours_Å": {"Cu86": "O75 1.84, O155 1.85, Cu94 2.82", "Cu94": "O73 1.83, O155 1.85, Cu86 2.82", "O155": "H157 0.97, Cu94 1.85, Cu86 1.85"}, "bader_charges_e": {"Cu86": 0.58, "Cu94": 0.58, "O155": -1.16}, "gap_eV": {"r²SCAN+rVV10": 1.15, "HSE06-D3(BJ)": 2.39}, "band_edges_from_the_vacuum_eV": {"r²SCAN+rVV10": {"highest_filled": -3.91, "lowest_empty": -2.76}, "HSE06-D3(BJ)": {"highest_filled": -4.66, "lowest_empty": -2.27}}, "dipole_e_Å": 0.21, "other_bonds_since_the_reactants": "Cu94–O155 formed"}, {"state": "the leaving gas", "is": "a molecule of SiC₄H₁₃NO", "lengths_Å": {"H156–O102": 0.96}, "bonded_neighbours_Å": {"O102": "H156 0.96, Si137 1.65", "H156": "O102 0.96"}, "bader_charges_e": {"O102": -1.43, "H156": 0.58}, "homo_lumo_gap_eV": {"r²SCAN+rVV10": 4.88, "HSE06-D3(BJ)": 5.26}}], "vibrations_at_its_top": {"method": "r²SCAN+rVV10, harmonic, with imaginary wavenumbers written as negative", "moving_atoms": "C4H16NO2Si", "zero_point_energy_less_the_reactants_eV": 0.05, "wavenumbers_per_cm": [3729, 3723, 3192, 3124, 3109, 3102, 3094, 3084, 3080, 3079, 3048, 3035, 3014, 3001, 2939, 2933, 1515, 1492, 1489, 1477, 1462, 1455, 1448, 1445, 1435, 1422, 1289, 1262, 1249, 1174, 1169, 1122, 1079, 1050, 1046, 995, 975, 937, 866, 851, 813, 797, 795, 761, 730, 696, 684, 604, 478, 429, 392, 374, 347, 319, 271, 268, 250, 220, 208, 173, 161, 154, 143, 141, 123, 108, 92, 75, 57, 54, 42, -242]}, "positions_Å": {"the saddle": "Cu61 -1.43 5.92 11.90; Cu62 1.37 8.90 11.99; Cu70 -1.48 8.94 11.90; O73 0.03 5.93 13.01; O75 0.05 11.96 12.79; Cu85 -2.85 7.33 13.86; Cu86 -0.13 10.17 13.67; Cu94 -0.23 7.75 13.69; Cu95 -2.82 10.43 13.84; O102 0.31 7.54 15.68; Si137 -0.55 7.67 17.11; C138 0.65 8.31 18.38; H139 0.20 8.32 19.38; H140 1.55 7.69 18.44; H141 0.94 9.33 18.13; C142 -2.07 8.72 16.98; H143 -1.80 9.68 16.54; H144 -2.49 8.90 17.97; H145 -2.83 8.24 16.36; C146 -0.01 5.03 17.47; N147 -1.07 6.03 17.36; C148 -2.12 5.78 18.34; H149 0.77 5.22 16.73; H150 0.45 5.02 18.47; H151 -0.42 4.03 17.27; H152 -2.51 4.77 18.22; H153 -2.95 6.48 18.19; H154 -1.77 5.88 19.38; O155 -0.06 10.61 15.51; H156 1.27 7.66 15.74; H157 0.72 11.17 15.60", "the surface after the step": "O73 0.02 5.97 12.96; O75 0.00 11.94 12.93; Cu86 0.03 10.37 13.88; Cu94 0.02 7.55 13.90; O155 -0.01 8.96 15.09; H157 0.81 8.97 15.60"}, "notes_on_the_results": {"doubts": ["At the saddle none of the step's own bonds is clearly forming or breaking: each is either well beyond a bond's length or little changed by the unstable mode, in which H156 moves most. So it's either a very loose saddle or that of another motion on the way, such as a group's turning. Values that rest on it are this path's, and a better path may lie lower."]}}, {"sort": "the group's removal with the co-reactant", "equation": "C₄H₁₂NSi* + H₂O → C₄H₁₃NOSi + H*", "reacting_bonds": {"where_the_path's_search_began": "with its hydrogen going to an O atom bonded to two Cu and one Si, for the first molecule that was tried", "bonds_to_form": ["Si137–O155", "H156–O102"], "bonds_to_break": ["O155–H156", "Si137–O102"]}, "outcome": "One saddle was found on the path.", "values": [{"quantity": "barrier, from the bound molecule to the highest saddle", "eV": {"r²SCAN+rVV10": 1.75, "HSE06-D3(BJ)": 1.82, "optB88-vdW": 1.73, "rev-vdW-DF2": 1.68}, "agreement": "The slab's 4 methods with dispersion span 0.14 eV, or 8% of r²SCAN+rVV10's value."}, {"quantity": "energy of the highest saddle, from the reactants apart", "eV": {"r²SCAN+rVV10": 1.06, "HSE06-D3(BJ)": 1.28, "optB88-vdW": 1.14, "rev-vdW-DF2": 1.12}, "agreement": "The slab's 4 methods with dispersion agree on the sign, and span 0.22 eV, or 21% of r²SCAN+rVV10's value."}, {"quantity": "reaction energy with all the products on the surface, from the reactants apart", "eV": {"r²SCAN+rVV10": -0.2, "HSE06-D3(BJ)": -0.01, "optB88-vdW": -0.15, "rev-vdW-DF2": -0.14}, "agreement": "The slab's 4 methods with dispersion agree on the sign, and span 0.19 eV, or 95% of r²SCAN+rVV10's value."}, {"quantity": "reaction energy with the by-product in the gas, from the reactants apart", "eV": {"r²SCAN+rVV10": 0.88, "HSE06-D3(BJ)": 1.1, "optB88-vdW": 0.99, "rev-vdW-DF2": 0.78}, "agreement": "The slab's 4 methods with dispersion agree on the sign, and span 0.32 eV, or 36% of r²SCAN+rVV10's value."}, {"quantity": "desorption energy of the by-product, which includes the surface's relaxation afterwards, with no barrier searched for", "eV": {"r²SCAN+rVV10": 1.08, "HSE06-D3(BJ)": 1.1, "optB88-vdW": 1.14, "rev-vdW-DF2": 0.91}, "agreement": "The slab's 4 methods with dispersion agree on the sign, and span 0.23 eV, or 21% of r²SCAN+rVV10's value."}], "states": [{"state": "the saddle", "is": "a saddle", "energy_eV": 1.06, "lengths_Å": {"Si137–O155": 2.01, "H156–O102": 1.05, "O155–H156": 1.46, "Si137–O102": 1.85}, "angles_deg": {"H156–O155–Si137": 71, "O102–Si137–O155": 73, "O155–H156–O102": 131, "Si137–O102–H156": 86}, "imaginary_wavenumber_per_cm": 234, "bonded_neighbours_Å": {"O102": "H156 1.05, Si137 1.85, Cu86 1.90, Cu94 1.91", "Si137": "N147 1.76, O102 1.85, O155 2.01, C142 1.88, C138 1.90", "O155": "H157 0.96, Si137 2.01", "H156": "O102 1.05"}, "bader_charges_e": {"O102": -1.38, "Si137": 3.09, "O155": -1.32, "H156": 0.62}, "gap_eV": {"r²SCAN+rVV10": 1.14, "HSE06-D3(BJ)": 2.37}, "dipole_e_Å": 0.15}, {"state": "the path's end", "is": "a minimum", "energy_eV": -0.2, "lengths_Å": {"Si137–O155": 1.68, "H156–O102": 0.97, "O155–H156": 1.92, "Si137–O102": 3.46}, "bonded_neighbours_Å": {"O102": "H156 0.97, Cu86 1.84, Cu94 1.85", "Si137": "O155 1.68, N147 1.74, C142 1.86, C138 1.86", "O155": "H157 0.97, Si137 1.68", "H156": "O102 0.97"}, "bader_charges_e": {"O102": -1.18, "Si137": 3.1, "O155": -1.46, "H156": 0.59}, "gap_eV": {"r²SCAN+rVV10": 1.15, "HSE06-D3(BJ)": 2.39}, "dipole_e_Å": 0.5}, {"state": "the surface after the step", "is": "a minimum", "lengths_Å": {"H156–O102": 0.97}, "bonded_neighbours_Å": {"O102": "H156 0.97, Cu94 1.85, Cu86 1.85", "H156": "O102 0.97"}, "bader_charges_e": {"O102": -1.15, "H156": 0.56}, "gap_eV": {"r²SCAN+rVV10": 1.15, "HSE06-D3(BJ)": 2.39}, "band_edges_from_the_vacuum_eV": {"r²SCAN+rVV10": {"highest_filled": -3.94, "lowest_empty": -2.79}, "HSE06-D3(BJ)": {"highest_filled": -4.69, "lowest_empty": -2.3}}, "dipole_e_Å": 0.18}]}], "rates": {"about": "Rates are by transition-state theory, from each named method's energies on r²SCAN+rVV10's structures, with a value for each temperature. The spread is the range of the methods' logarithms. rev-vdW-DF2 and optB88-vdW are close kin, so their agreement shows little. Gases are ideal, with their translation, rigid rotation, symmetry number and spin. Calculated vibrations are r²SCAN+rVV10's harmonic ones, of the whole molecule and of the surface's light atoms that it engages. A small imaginary one counts as real, and any under 50 cm⁻¹ is raised to that. Estimated vibrations come from a rule of ours, which turns a gas's rigid motions into soft vibrations and is fitted to calculated ones, so their prefactors are only typical ones. On 919 calculated states, most of them outside that fit, it misses the free energy's thermal part by 12% on average (about 13-fold in a rate at 280 °C), and by far more with bulky ligands, so it's shifted to match a like calculated state where there is one. Every site is taken to cover 0.2 nm², to match the calculated one, to ignore its neighbours and to trap each molecule that strikes it while it's empty. Desorption follows from that by detailed balance. “At once” marks a constant over kT/h, about 10¹³ s⁻¹, where this theory fails and no spread is given. A reaction's rate is how fast an unreacted site is converted for good, if that were its only reaction. A layer's group that leaves as a molecule counts as lost only once it's in the gas. The rate includes the wait for a molecule, so it can't exceed the collisions, and methods that all reach that limit may still differ on the barrier. Tunnelling, other conformers and a weakly bound molecule's free gliding are left out, so the spread isn't the whole error. These are single steps on an ideal face, and not rates of growth.", "celsius": [150, 250, 350, 450], "gas_pressure_Pa": 10, "log10_collisions_with_a_site_per_second": [4.8, 4.7, 4.7, 4.7], "the_whole_molecule": {"vibrations": "calculated", "entropy_of_adsorption_J_per_mol_K_at_250_C_and_1_bar": -144, "desorption": {"log10_prefactor_per_second_at_250_C": 16.1, "arrhenius_activation_energy_eV_at_250_C": {"r²SCAN+rVV10": 0.58, "rev-vdW-DF2": 0.44, "optB88-vdW": 0.48, "HSE06-D3(BJ)": 0.42}, "log10_rate_constant_per_second": {"r²SCAN+rVV10": [9.1, 10.5, 11.3, 12.0], "rev-vdW-DF2": [10.8, 11.8, 12.5, 12.9], "optB88-vdW": [10.4, 11.5, 12.2, 12.7], "HSE06-D3(BJ)": [11.0, 12.0, 12.6, 13.1], "spread": [1.9, 1.5, 1.3, 1.1]}}, "log10_share_of_sites_taken_if_it_did_not_react": {"r²SCAN+rVV10": [-4.3, -5.7, -6.6, -7.3], "rev-vdW-DF2": [-6.0, -7.1, -7.8, -8.3], "optB88-vdW": [-5.6, -6.7, -7.5, -8.0], "HSE06-D3(BJ)": [-6.2, -7.2, -7.9, -8.4], "spread": [1.9, 1.5, 1.3, 1.1]}}, "reactions": [{"equation": "C₄H₁₂NOSi* + H₂O → C₄H₁₃NOSi + OH*", "vibrations": "calculated", "over_its_transition_state_from_the_bound_molecule": {"log10_prefactor_per_second_at_250_C": 13.3, "arrhenius_activation_energy_eV_at_250_C": {"r²SCAN+rVV10": 1.46, "rev-vdW-DF2": 1.38, "optB88-vdW": 1.41, "HSE06-D3(BJ)": 1.85}, "log10_rate_constant_per_second": {"r²SCAN+rVV10": [-4.0, -0.7, 1.6, 3.2], "rev-vdW-DF2": [-3.1, 0.0, 2.2, 3.7], "optB88-vdW": [-3.4, -0.2, 2.0, 3.5], "HSE06-D3(BJ)": [-8.7, -4.5, -1.6, 0.5], "spread": [5.6, 4.5, 3.8, 3.2]}}, "log10_reverse_rate_constant_per_second": {"r²SCAN+rVV10": [12.2, 12.4, 12.6, 12.7], "rev-vdW-DF2": [12.1, 12.3, 12.5, 12.6], "optB88-vdW": [12.2, 12.4, 12.6, 12.7], "HSE06-D3(BJ)": [12.1, 12.4, 12.6, 12.7], "spread": [0.1, 0.1, 0.1, 0.1]}, "desorption_of_its_by_product": "at once", "log10_chance_that_a_colliding_molecule_reacts_before_it_leaves": {"r²SCAN+rVV10": [-13.1, -11.2, -9.8, -8.8], "rev-vdW-DF2": [-13.9, -11.8, -10.3, -9.2], "optB88-vdW": [-13.8, -11.7, -10.2, -9.2], "HSE06-D3(BJ)": [-19.7, -16.4, -14.2, -12.6], "spread": [6.6, 5.2, 4.4, 3.8]}, "log10_rate_per_site_per_second_if_it_were_the_only_reaction": {"r²SCAN+rVV10": [-8.4, -6.4, -5.1, -4.1], "rev-vdW-DF2": [-9.1, -7.0, -5.6, -4.5], "optB88-vdW": [-9.0, -7.0, -5.5, -4.5], "HSE06-D3(BJ)": [-14.9, -11.7, -9.5, -7.9], "spread": [6.5, 5.3, 4.4, 3.8]}}, {"equation": "C₄H₁₂NSi* + H₂O → C₄H₁₃NOSi + H*", "vibrations": "calculated and estimated", "over_its_transition_state_from_the_bound_molecule": {"log10_prefactor_per_second_at_250_C": 11.7, "log10_rate_constant_per_second": {"r²SCAN+rVV10": [-8.3, -4.4, -1.9, 0.0], "rev-vdW-DF2": [-7.4, -3.7, -1.3, 0.5], "optB88-vdW": [-8.0, -4.2, -1.7, 0.2], "HSE06-D3(BJ)": [-9.0, -5.1, -2.4, -0.4], "spread": [1.6, 1.4, 1.1, 0.9]}}, "log10_rate_per_site_per_second_if_it_were_the_only_reaction": {"r²SCAN+rVV10": [-12.6, -10.2, -8.5, -7.3], "rev-vdW-DF2": [-13.4, -10.8, -9.0, -7.7], "optB88-vdW": [-13.6, -10.9, -9.2, -7.8], "HSE06-D3(BJ)": [-15.3, -12.3, -10.3, -8.8], "spread": [2.7, 2.1, 1.8, 1.5]}}]}, "run_times": ["r²SCAN+rVV10 relaxation, with the learned potential PET-MAD choosing the steps, 11 runs (137 to 157 atoms): 64 to 500 s each on 16 vCPUs (AMD EPYC, Intel Xeon).", "r²SCAN+rVV10 single point, with a search for lower electronic states, 17 runs (137 to 157 atoms): 131 to 533 s each on 16 vCPUs (AMD EPYC, Intel Xeon).", "r²SCAN+rVV10 relaxation of a molecule in the DFT code, with the learned potential PET-MAD choosing the steps, 3 runs (3 to 20 atoms): 14 to 66 s each on 8 vCPUs (AMD EPYC).", "r²SCAN+rVV10 single point of a molecule in the DFT code, with a search for lower electronic states, 3 runs (3 to 20 atoms): 15 to 67 s each on 8 vCPUs (AMD EPYC, Intel Xeon).", "search for the step's paths with the learned potential PET-MAD and D3(BJ), 2 runs (157 atoms): 4,219 to 5,165 s each on 32 vCPUs (AMD EPYC, Intel Xeon).", "r²SCAN+rVV10 search for saddles and their ends in the DFT code, with the learned potential PET-MAD choosing the steps, 2 runs (157 atoms): 1,061 to 1,471 s each on 16 vCPUs (AMD EPYC).", "anneals by molecular dynamics, and relaxations with a learned potential, and not DFT, 2 runs (137 atoms): 52 to 89 s each on one shared H100.", "rev-vdW-DF2 single point of a molecule in the DFT code, with a search for lower electronic states, 3 runs (3 to 20 atoms): 9 to 71 s each on 8 vCPUs (AMD EPYC, Intel Xeon).", "optB88-vdW single point of a molecule in the DFT code, with a search for lower electronic states, 3 runs (3 to 20 atoms): 16 to 49 s each on 8 vCPUs (AMD EPYC, Intel Xeon).", "HSE06-D3(BJ) single point of a molecule in the DFT code, with a search for lower electronic states (3 atoms): 10 s on 8 vCPUs (AMD EPYC).", "HSE06-D3(BJ) single point of a molecule in the DFT code, with a search for lower electronic states, 2 runs (20 atoms): 9 s each on one H200.", "rev-vdW-DF2 single point, with a search for lower electronic states (154 atoms): 74 s on 16 vCPUs (AMD EPYC).", "optB88-vdW single point, with a search for lower electronic states (154 atoms): 139 s on 16 vCPUs (AMD EPYC).", "HSE06-D3(BJ) single point, with a search for lower electronic states (154 atoms): 22 s on one H200.", "rev-vdW-DF2 single points on 4 structures in the DFT code, with a search for lower electronic states, 2 runs (157 atoms): 332 to 425 s each on 16 vCPUs (AMD EPYC).", "optB88-vdW single points on 4 structures in the DFT code, with a search for lower electronic states, 2 runs (157 atoms): 362 to 384 s each on 16 vCPUs (AMD EPYC).", "HSE06-D3(BJ) single points on 4 structures in the DFT code, with a search for lower electronic states, 2 runs (157 atoms): 87 to 96 s each on one H200.", "r²SCAN+rVV10 force constants by finite differences in the DFT code, 17 runs (137 to 157 atoms): 259 to 2,084 s each on 16 vCPUs (AMD EPYC, Intel Xeon).", "r²SCAN+rVV10 force constants by finite differences in the DFT code, 2 runs (3 to 20 atoms): 57 to 1,337 s each on 8 vCPUs (AMD EPYC, Intel Xeon)."]}